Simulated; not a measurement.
{"formula": "Cs2CaPuI6", "space_group": "Fm-3m", "property": "refractive index and optical absorption", "method": {"name": "r²SCAN+rVV10 by independent particles, moved to HSE06's gap, without excitons, local fields, phonons or spin–orbit coupling", "program": "dft", "known_error": "We have no test on magnets, and in our tests on 54 other crystals with direct gaps over 1.2 eV, it missed the refractive index measured below the gap by 3% on average."}, "notes": ["Spin–orbit coupling, which is left out, splits a partly filled f shell, and may change the gap and this spectrum markedly.", "The onsets share the error of HSE06's gap. We have no test on such magnets, and in our tests on four magnetic dioxides of actinides HSE06 missed the measured gap by 0.3 eV on average.", "The remaining notes are on the crystal's structure and ground state.", "A partly filled 5f shell has several states in r²SCAN, and a calculation can end in one that is up to 0.1 eV per atom above the lowest, with another gap and another ranking of the magnetic orders. In our tests, r²SCAN put plutonium's dihalides, Pu₂Cl₅ and Pu₂Br₅ 50 to 150 meV per atom below mixtures of the metal and the trihalide. That is doubtful, since a study of the phase diagram of Pu and PuCl₃ found no lower chloride (Los Alamos report LADC-5728).", "r²SCAN puts the filled 5f levels of plutonium too high and the empty ones too low, so the real gap may be much wider than r²SCAN's, as it was by 1.5 to 2 eV in our tests of three dioxides. Spin–orbit coupling, which is left out, splits the 5f bands of plutonium, and may change the band gap markedly.", "r²SCAN+rVV10 can choose the wrong magnetic order, or give one to a crystal that really has none."], "caution": "Some of these results are doubtful; see the notes after them.", "structure": {"cell": {"a": 12.392}, "sites": [["Cs", "8c", 0.25, 0.25, 0.25], ["Ca", "4a", 0, 0, 0], ["Pu", "4b", 0.5, 0.5, 0.5], ["I", "24e", 0.2463, 0, 0]], "relaxed_in": "r²SCAN+rVV10", "starting_structure": "a calculated one from the Alexandria database"}, "values": {"refractive_index_at_long_wavelengths": 1.93, "electronic_permittivity": 3.73, "refractive_index_at_589_nm": 1.91, "abbe_number": null, "onset_of_direct_absorption_at_1_per_μm_eV": 1.67, "onset_above_band_gap_eV": 0.05, "onset_of_direct_absorption_at_10_per_μm_eV": 5.77, "direct_absorption_at_589_nm_per_μm": 4.7, "efficiency_of_an_ideal_solar_cell_0.5_μm_thick_by_direct_absorption_percent": 28.5}, "ground_state": {"method": "r²SCAN+rVV10", "program": "dft", "energy_above_hull_meV_per_atom": 53, "magnetic_order": "ferromagnetic", "kind_of_order_is_decided_in_this_method": false}, "notes_on_the_results": {"notes": ["Every transition is moved up by 1.20 eV, which makes the least direct gap 1.61 eV, as in HSE06. That is also its band gap.", "The transition across r²SCAN+rVV10's least direct gap, at Γ, is forbidden or nearly so: its Kane energy 2|p|²/m is under 0.01 eV. No transition at that point up to 3.0 eV higher has a mean Kane energy of 1 eV.", "Some polarisation reaches 1 per μm at 1.66 eV, and at 1.74 eV all of them do, a spread of 0.08 eV.", "Up to 9 eV, the mean ε₂, smoothed by 0.1 eV, has 6 peaks, of which the lowest in energy and the most prominent are 1.4 at 1.9 eV, 0.79 at 3.2 eV, 5.6 at 7.0 eV and 6.3 at 8.5 eV.", "Light of 589 nm lies above the direct gap, so the index there is the real part of a complex one, which we haven't tested and which can change fast with the wavelength. The mean index doesn't rise from 656 nm to 486, where it is 1.99 and 1.76, so it has no Abbe number.", "Sunlight (AM1.5G) offers 25.0 mA/cm² above the band gap of 1.61 eV, of which a film 500 nm thick on a mirror, with no reflection at its front, absorbs 23.5. With only the radiative loss of a perfect absorber with that gap, a film's efficiency would be 28.5%. That is as uncertain as the absorption near the edge.", "The shift exceeds the gap that it corrects, so the strength of the absorption near the edge is uncertain. Where that absorption is strong, the index is uncertain too, even at long wavelengths. In a magnet one shift for all transitions is crude, and those within an ion's own shell, which colour many such crystals, are missing. Its magnetic order, with its orbitals, has less symmetry than the given structure, and so adds to any difference between polarisations. Domains, or warmth, would average that part out. With Pu, spin–orbit coupling could lower the edge by anything from almost nothing to about 1.2 eV, and no value from this spectrum is corrected for that. If p, d or f levels of Pu and I form a band edge, spin–orbit coupling mixes them, which can brighten a weak or forbidden transition, though not one that parity forbids, and can shrink the spread between polarisations. r²SCAN+rVV10 misplaces the f levels of Pu, so the transitions from or to them are unreliable.", "The order of its spins splits polarisations that the given structure makes alike, so the spread of the onsets is unsure, and the birefringence may owe something to that order.", "The remaining notes are on the crystal's structure and ground state.", "The ground state's moments on plutonium are the spins alone, without the orbital moments that spin–orbit coupling brings. The real moments on plutonium, and their order, may be quite different, or they may vanish."]}, "run_times": {"this_property": ["HSE06 single point with band energies, 2 runs (10 atoms, 16 k-points, bands at 2 k-points, spin-polarised): 2.5 to 5.5 min each on 16 vCPUs (Intel Xeon).", "PBEsol+U single point, 6 runs (10 atoms, 2×2×2 k-mesh, spin-polarised): 22 to 35 s each on 4 vCPUs (Intel Xeon), summing to 2.9 min.", "PBEsol+U search for the lowest filling of the orbitals (10 atoms, 2×2×2 k-mesh, spin-polarised, light settings): 5.4 min on 4 vCPUs (Intel Xeon).", "r²SCAN+rVV10 single point with independent-particle optics, 2 runs (10 atoms, 75 k-points, spin-polarised): 1.9 min (1 k-point for the optics, 32 empty bands) and 35 min (95 empty bands, k·p interpolation between the k-points) on 4 vCPUs (Intel Xeon).", "Together these used 5.1 vCPU-hours."]}}